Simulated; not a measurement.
{"what": "The passage of one Rh atom through graphene with a single C vacancy.", "series": ["Metals through graphene with a single C vacancy (the metal changes)", "Rh through graphene with a single C vacancy, under biaxial tension (the strain changes)", "Rh through openings in graphene (the opening changes)"], "method": "Plane-wave PAW DFT in our DFT code, with a smooth cutoff about 450 eV, Gaussian smearing of 0.05 eV, a dipole correction and a search for lower electronic states at each minimum and top. Structures, and every value that names no other method, are from r²SCAN+rVV10 on a shifted 2×2 k-mesh, at its own lattice constant. The values of HSE06+rVV10, rev-vdW-DF2, RPBE are single points at those structures, and not their own minima or saddles. HSE06's rVV10 has our DFT code's own fitted damping. RPBE has no dispersion. Each value under energies includes the change that r²SCAN+rVV10 gave on a shifted 4×4 k-mesh. The periodic cell is neutral, with one guest, and the sheet free-standing, with no substrate, metal film or field. Energies are static, with no zero-point or thermal terms, and with collinear spin and no spin–orbit coupling.", "search": "The learned potential PET-MAD-S 1.6 proposed the structures: it dropped the atom on up to ten spots of each face (or of one, where they're alike) and put it at 16 random places in the sheet, all within 2.3 Å of the defect's middle, and relaxed 15 ways through, of which 1 had its minima relaxed in DFT. The minima and tops given here were then relaxed in r²SCAN+rVV10, with every atom free and the cell fixed, the tops by a climbing elastic band. The atom was also dropped into the widest channel in r²SCAN+rVV10 itself. The path is the lowest over all those hops, which may be joined through copies by symmetry. Hops that looked far lower than the highest weren't climbed. No path was tried on which the atom stays behind in place of one of the sheet's, so a lower route may exist.", "lab_check": "The barriers are unchecked, as we found no measured one for a metal's passage through a known opening. Against related measurements, mostly on supported sheets or bulk crystals, r²SCAN+rVV10 missed two of our marks. Taking a top under the free atom's energy plus 0.3 eV as passable, it gave 4 of 5 reported outcomes (3 of them inferred with DFT's help), but not the only one that was blocked, Au at bilayer silica. For K on graphene it gave a binding 46% (0.46 eV) stronger, and a height just over 7% lower, than those on graphite, against marks of 25% and 7%. It met our marks on 6 bond lengths in graphene's holes (1.2% off on average; 4 are EXAFS fits of N-doped carbon powders) and on adatoms' sites and magnetism (5 of 6 right, but not Co's site).", "known_errors": "The search can miss a lower path or minimum. A second one, with other random starts and twice the effort, moved 5 of 58 random cases' barriers by over 0.1 eV: one down by 0.4 eV (53%), and four up by 8 to 14%. Another learned potential led DFT to a barrier over 0.1 eV lower in 2 of 27 (by 4 to 5%), and to such a deeper minimum in 1 of 28 (by 7% of its binding). Cells about twice as large moved 10 barriers by 0.05 eV on average (1.5% of their mean, but 45% of the smallest), and their binding energies by up to 7%, though the cases that depend most on the k-mesh weren't among them. In 4 cases VASP, on the same structures, differed by up to 0.02 eV in the barrier (at most 8%) and up to 0.13 eV in the binding energy (29% of that one).", "definitions": "A minimum counts if the guest has pulled none of the sheet's atoms from its place and lies within 3.1 Å of the defect's axis, or else only where no other was found. A landing is the lowest such one that an atom dropped from that side relaxed into, which can lie within the sheet, or at which the proposed paths stopped at over 0.5 Å from the middle on that side, if the way from there has the same top. A barrier is the path's top over that landing, so it leaves out the energy to get away again afterwards. The binding energy is the free atom's and the empty sheet's, less that of the deepest minimum that counts, which needn't lie on the path. A height is over the sheet's middle plane, as that lies about the atom. The solid metal is fcc Rh.", "empty_sheet": {"cell": "C71", "unstrained_lattice_constant_A": 2.455, "faces_are_alike": true, "widest_straight_channel_radius_to_the_nuclei_A": 1.4, "buckling_A": 0.01, "cell_moment_muB": {"r²SCAN+rVV10": 2.0, "HSE06+rVV10": 2.0, "rev-vdW-DF2": 1.87, "RPBE": 1.96}, "work_function_of_the_upper_face_eV": 4.51, "about": "This is the lowest form that was found from starts near the plain cut. One whose atoms have hopped to other sites could be lower.", "largest_move_as_the_opening_relaxed_A": 0.2}, "free_atom_moment_muB": {"r²SCAN+rVV10": 3.0, "HSE06+rVV10": 3.0, "rev-vdW-DF2": 3.0, "RPBE": 3.0}, "outcome": "In r²SCAN+rVV10 the opening holds the atom 6.7 eV more tightly than the perfect sheet does, so getting away costs more than passing.", "energies": {"barrier_from_above_eV": {"r²SCAN+rVV10": 3.77, "HSE06+rVV10": 4.0, "rev-vdW-DF2": 3.67, "RPBE": 3.86}, "binding_energy_eV": {"r²SCAN+rVV10": 8.13, "HSE06+rVV10": 7.94, "rev-vdW-DF2": 8.4, "RPBE": 7.42}, "top_over_the_free_atom_eV": {"r²SCAN+rVV10": -4.35, "HSE06+rVV10": -3.94, "rev-vdW-DF2": -4.73, "RPBE": -3.56}, "deepest_minimum_over_the_solid_metal_eV": {"r²SCAN+rVV10": -2.34}, "top_over_the_solid_metal_eV": {"r²SCAN+rVV10": 1.43}, "deepest_minimum_over_an_adatom_on_the_perfect_sheet_eV": {"r²SCAN+rVV10": -6.73, "HSE06+rVV10": -6.67, "rev-vdW-DF2": -6.63, "RPBE": -6.52}, "top_over_an_adatom_on_the_perfect_sheet_eV": {"r²SCAN+rVV10": -2.96, "HSE06+rVV10": -2.67, "rev-vdW-DF2": -2.96, "RPBE": -2.66}}, "agreement": {"barrier_from_above": "The 4 functionals span 0.33 eV (9% of r²SCAN+rVV10's value), and agree on the sign.", "binding_energy": "The 4 functionals span 0.98 eV (12% of r²SCAN+rVV10's value), and agree on the sign.", "top_over_the_free_atom": "The 4 functionals span 1.17 eV (27% of r²SCAN+rVV10's value), and agree on the sign."}, "rates": {"about": "log₁₀ of the passages a second of an atom at the upper landing, by Arrhenius's law with an assumed, and not calculated, attempt frequency of 10¹³ per second. It leaves out getting away on the far side, and the atom's leaving by easier ways.", "at_100_C": {"r²SCAN+rVV10": -37.9, "HSE06+rVV10": -41.0, "rev-vdW-DF2": -36.6, "RPBE": -39.1, "spread_in_decades": 4.5}, "at_400_C": {"r²SCAN+rVV10": -15.2, "HSE06+rVV10": -16.9, "rev-vdW-DF2": -14.5, "RPBE": -15.9, "spread_in_decades": 2.5}}, "landing_from_above": {"height_A": 1.28, "nearest_neighbours_A": {"C": [1.88, 1.88, 1.88]}, "guest_hirshfeld_moment_muB": 0.32, "guest_bader_charge_e": 0.44, "largest_move_of_a_sheet_atom_A": 0.67, "cell_moment_muB": {"r²SCAN+rVV10": 1.0, "HSE06+rVV10": 1.0, "rev-vdW-DF2": 1.0, "RPBE": 1.0}, "work_function_of_the_upper_face_eV": 3.93}, "top_of_the_path": {"height_A": -0.31, "nearest_neighbours_A": {"C": [1.77, 1.77, 1.77]}, "guest_hirshfeld_moment_muB": 0.1, "guest_bader_charge_e": 0.33, "largest_move_of_a_sheet_atom_A": 0.95, "cell_moment_muB": {"r²SCAN+rVV10": 0.0, "HSE06+rVV10": 1.0, "rev-vdW-DF2": 0.0, "RPBE": 0.0}, "about_the_moments": "On the finer k-mesh r²SCAN+rVV10 gives the cell 0.48 μB, so these moments, and the splitting of any levels, come partly from the coarser one.", "work_function_of_the_upper_face_eV": 4.58, "energy_of_bending_the_sheet_alone_eV": 2.39}, "path": {"about": "From above to below, in r²SCAN+rVV10, without the finer mesh. Energies count from the landing from above, and the images' include the smearing's entropy.", "steps": [{"minimum_eV": 0.0, "height_A": 1.28, "nearest_neighbours_A": {"C": [1.88, 1.88, 1.88]}}, {"hop": "climbed", "top_eV": 3.8, "images_height_A": [1.28, 1.22, 1.09, 0.74, -0.31, -1.28], "images_eV": [0.0, 0.23, 0.83, 1.85, 3.79, 0.0], "images_cell_moment_muB": [1.0, 1.0, 1.0, 1.0, 1.0, 1.0]}, {"minimum_eV": 0.0, "height_A": -1.28, "nearest_neighbours_A": {"C": [1.88, 1.88, 1.88]}}], "crosses_this_far_from_the_axis_A": 0.0}, "structures": {"about": "Cartesian positions in Å, from r²SCAN+rVV10, of the guest and of 24 of the sheet's atoms about its way.", "cell": [[14.728, 0.0, 0.0], [-7.364, 12.755, 0.0], [0.0, 0.0, 14.0]], "empty": ["C 1.19 -0.51 0.00", "C -1.14 1.99 0.00", "C 0.15 1.29 0.00", "C -1.18 3.46 0.00", "C 1.15 -1.98 0.00", "C 2.40 -2.75 0.00", "C 2.46 0.05 0.00", "C 3.68 -0.68 0.00", "C 1.28 2.10 0.00", "C 2.53 1.46 0.00", "C 0.02 4.21 0.00", "C 1.25 3.53 0.00", "C 3.66 -2.09 0.00", "C 3.73 2.15 0.00", "C -3.73 -0.74 0.00", "C -3.72 -2.15 0.00", "C -2.50 -2.86 0.00", "C -2.50 -0.04 0.00", "C -1.37 -0.79 0.00", "C -3.65 2.10 0.00", "C -2.43 1.38 0.00", "C 0.00 -4.21 0.00", "C -1.28 -2.15 0.00", "C -0.02 -2.79 0.00"], "landing_from_above": ["Rh 0.00 0.00 1.63", "C 1.35 -0.78 0.59", "C -1.24 2.16 0.31", "C 0.00 1.56 0.59", "C -1.23 3.56 0.07", "C 1.25 -2.16 0.31", "C 2.47 -2.85 0.07", "C 2.49 -0.01 0.31", "C 3.70 -0.71 0.07", "C 1.24 2.16 0.31", "C 2.47 1.43 0.27", "C 0.00 4.26 0.00", "C 1.23 3.56 0.07", "C 3.69 -2.13 0.01", "C 3.68 2.12 0.06", "C -3.70 -0.71 0.08", "C -3.69 -2.13 0.01", "C -2.47 -2.85 0.07", "C -2.49 -0.01 0.32", "C -1.35 -0.78 0.59", "C -3.68 2.12 0.07", "C -2.47 1.43 0.27", "C 0.00 -4.25 0.06", "C -1.25 -2.16 0.31", "C 0.00 -2.85 0.26"], "top_of_the_path": ["Rh 0.00 0.00 -0.81", "C 1.54 -0.89 -0.80", "C -1.27 2.24 -0.49", "C 0.00 1.77 -0.79", "C -1.25 3.61 -0.15", "C 1.31 -2.23 -0.50", "C 2.50 -2.89 -0.16", "C 2.58 -0.02 -0.50", "C 3.75 -0.72 -0.16", "C 1.28 2.25 -0.49", "C 2.49 1.44 -0.41", "C 0.00 4.29 -0.04", "C 1.25 3.61 -0.16", "C 3.72 -2.15 -0.05", "C 3.69 2.13 -0.11", "C -3.75 -0.72 -0.15", "C -3.72 -2.15 -0.04", "C -2.50 -2.89 -0.15", "C -2.58 -0.02 -0.49", "C -1.54 -0.89 -0.79", "C -3.69 2.13 -0.11", "C -2.49 1.44 -0.41", "C 0.00 -4.26 -0.11", "C -1.31 -2.23 -0.49", "C 0.00 -2.87 -0.41"]}, "run_times": ["relaxation with r²SCAN+rVV10 in our DFT code (2 atoms): 4 s on 8 vCPUs (AMD EPYC).", "starting structures, relaxed by the learned potential PET-MAD-S 1.6 (71 atoms): 60 s on 4 vCPUs (AMD EPYC).", "r²SCAN+rVV10 relaxations in our DFT code, with searches for lower electronic states, 17 runs (71 to 72 atoms): 144 to 320 s each on 16 vCPUs (AMD EPYC).", "a search for resting places and paths, by the learned potential PET-MAD-S 1.6 (72 atoms): 656 s on 8 vCPUs (AMD EPYC).", "r²SCAN+rVV10 climbing elastic band in our DFT code, with a search for lower electronic states at its top (72 atoms): 685 s on 16 vCPUs (AMD EPYC).", "single points in our DFT code, with searches for lower electronic states, by r²SCAN+rVV10, rev-vdW-DF2, RPBE, 4 runs (1 to 72 atoms): 60 to 502 s each on 16 vCPUs (AMD EPYC).", "HSE06+rVV10 single point in our DFT code, started from r²SCAN+rVV10's, with searches for lower electronic states, 3 runs (1 to 72 atoms): 14 to 41 s each on one H200.", "single points in our DFT code, with searches for lower electronic states, by r²SCAN+rVV10 (71 atoms): 139 s on 16 vCPUs (AMD EPYC).", "HSE06+rVV10 single point in our DFT code, started from r²SCAN+rVV10's, with searches for lower electronic states (71 atoms): 23 s on one H100.", "r²SCAN+rVV10 relaxation of the solid metal in our DFT code (1 atoms): 10 s on 8 vCPUs (AMD EPYC)."]}